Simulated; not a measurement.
{"formula": "Bi2O3", "space_group": "P2_1/c", "property": "an insulator's quasiparticle gap, with spin–orbit coupling", "method": {"name": "G₀W₀ with spin–orbit coupling, starting from the crystal as relaxed in r²SCAN", "program": "dft", "run_in": "G₀W₀ with spin–orbit coupling", "as_run": ["G₀W₀ from r²SCAN, by the DFT code, on the structure that r²SCAN relaxed in the DFT code, with the screening's full dependence on frequency and without phonons. Each band edge is then moved as spin–orbit coupling moves it in r²SCAN."], "by_quantity": ["band gap, least direct gap: G₀W₀ from r²SCAN, plus r²SCAN's shift by spin–orbit coupling"], "in_general": "One step of many-body perturbation theory corrects the band edges, usually r²SCAN's. With elements beyond Ni, each then moves as spin–orbit coupling moves it in r²SCAN. Excitons and phonons are left out. On 23 heavy-atom crystals it missed measured gaps by 0.2 eV on average and 0.9 at worst, mostly too wide. Beyond those, CsF's was 0.8 too narrow. Copper's filled d levels make gaps about 1 eV too narrow, probably partly because our basis is incomplete. The DFT code calculates the quasiparticle levels, and r²SCAN's with and without the coupling. Our own scripts extrapolate the first in plane waves and k-points, interpolate them onto the crystal's denser bands, and add the coupling's effect.", "caveats": ["No parameter was fitted to measurement, but r²SCAN is G₀W₀'s usual start here because it came nearest to measured gaps in tests, which may have included this crystal."]}, "notes": ["G₀W₀ from r²SCAN, by the DFT code, on the structure that r²SCAN relaxed in the DFT code, with the screening's full dependence on frequency and without phonons. Each band edge is then moved as spin–orbit coupling moves it in r²SCAN."], "caution": "Some of these results are doubtful; see the notes after them.", "structure": {"cell": {"a": 5.87, "b": 8.222, "c": 7.514, "beta": 112.94}, "sites": [["Bi", "4e", 0.0239, 0.1821, 0.3623], ["Bi", "4e", 0.4589, 0.5419, 0.723], ["O", "4e", 0.232, 0.5288, 0.9911], ["O", "4e", 0.2652, 0.5478, 0.3731], ["O", "4e", 0.277, 0.1963, 0.2084]], "relaxed_in": "r²SCAN", "starting_structure": "a measured one from the Crystallography Open Database"}, "values": {"band_gap_by_G₀W₀_plus_r²SCAN's_shift_by_spin–orbit_coupling_in_eV": 3.27, "least_direct_gap_by_G₀W₀_plus_r²SCAN's_shift_by_spin–orbit_coupling_in_eV": 3.41, "excess_of_the_least_direct_gap_over_the_band_gap_by_G₀W₀_plus_r²SCAN's_shift_by_spin–orbit_coupling_in_eV": 0.14}, "notes_on_the_results": {"notes": ["Band gap in G₀W₀, with spin–orbit coupling: 3.27 eV, indirect, from a point near k = (0.15, 0, −0.52) to a point near k = (0.3, 0, 0.22). At their nearest, the two edges' k-points lie 0.23 Å⁻¹ apart. The least direct gap is 3.41 eV, at a point near k = (0.26, 0, 0.28). Here k is in the reciprocal axes of the conventional cell. Without the coupling the band gap is 3.58 eV. The steps and the error that follow are of that gap.", "In r²SCAN, G₀W₀'s two edge states lie 2.76 eV apart. With bare exact exchange in place of r²SCAN's exchange and correlation they would lie 9.6 eV apart, so screening takes back 6.1 eV. The quasiparticles' weights Z are 0.76 at the top and 0.81 at the bottom.", "Convergence: 20 k-points, with the screening and the empty bands cut off at 100 eV, give an unconverged 3.24 eV. Extrapolating the mesh, from 8 and 20 points, changes that by −0.02 eV. Extrapolating the basis, by runs with harder PAW files and cutoffs of up to 260 eV on a coarser mesh, and by a remainder that is fitted to higher cutoffs in small cells, changes it by +0.37 eV. An edge lies between the mesh's points, where the correction is interpolated. The numerical error is about ±0.08 eV, mostly from the basis."], "on_the_method": {"caveats": ["An edge lies between the mesh's points, where the correction is interpolated. The numerical error is about ±0.08 eV, mostly from the basis."], "uncertainty_of_the_calculation": {"band gap": "0.08 eV"}}}, "run_times": {"this_calculation": ["G₀W₀@r²SCAN quasiparticle energies with their ground state, 3 runs (20 atoms): from 47 s (2 k-points, 854 bands, 100 eV screening cutoff) to 5.5 min (8 k-points, 854 bands, 100 eV screening cutoff) on 4 vCPUs (AMD EPYC), summing to 8.1 min.", "G₀W₀@r²SCAN quasiparticle energies with their ground state, 3 runs (20 atoms): from 1.9 min (2 k-points, 1,735 bands, 165 eV screening cutoff) to 8.0 min (20 k-points, 854 bands, 100 eV screening cutoff) on 16 vCPUs (AMD EPYC), summing to 17 min.", "r²SCAN single point with band energies, 2 runs (20 atoms, 36 k-points): 9 s (bands at 4 k-points) and 10 s (bands at 8 k-points) on 4 vCPUs (AMD EPYC).", "r²SCAN+SOC single point with band energies (20 atoms, 36 k-points, with a search for the band edges over many further k-points): 11 min on 16 vCPUs (AMD EPYC).", "Together these used 8.1 vCPU-hours."]}}